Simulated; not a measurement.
{"formula": "Na2Te2O7", "space_group": "Imma", "property": "dielectric response", "method": {"name": "r²SCAN perturbation theory, at 0 K", "program": "dft", "known_error": "In our tests against measurements, in r²SCAN, electronic permittivities of main-group and closed-shell compounds were typically 4% too high (65 crystals), and static ones under 20 were 4% off (85, mostly measured at room temperature)."}, "notes": ["The indices and the reflectance, at normal incidence, hold well below the gap and above the vibrations, and the polarisability is by Clausius and Mossotti's relation. A single permittivity is a mean over directions, and the single index and the reflectance follow from the mean electronic permittivity. The principal indices are listed lowest first, and the birefringence is their spread.", "Tensors have x along a and y in the plane of a and b, and a Born tensor is that of the atom at its site's listed position, with a row for each direction of the field. An element's sites are numbered in the structure's order.", "The listed frequencies are harmonic, at Γ and transverse, with each degenerate set given once. Stability away from Γ wasn't calculated.", "The values leave out spin–orbit coupling.", "The remaining notes are on the crystal's structure and ground state.", "The gap in r²SCAN is typically 20 to 30% too narrow, by our tests."], "structure": {"cell": {"a": 7.251, "b": 10.124, "c": 7.46}, "sites": [["Na", "4a", 0, 0, 0], ["Na", "4c", 0.25, 0.25, 0.25], ["Te", "4b", 0, 0, 0.5], ["Te", "4d", 0.25, 0.25, 0.75], ["O", "4e", 0, 0.25, 0.8406], ["O", "8h", 0, 0.0815, 0.2816], ["O", "16j", 0.2069, 0.1208, 0.5689]], "relaxed_in": "r²SCAN", "starting_structure": "a calculated one from the Materials Project"}, "values": {"static_permittivity": 11.8, "electronic_permittivity": 3.52, "ionic_permittivity": 8.31, "refractive_index": 1.88, "principal_refractive_indices": [1.83, 1.895, 1.905], "birefringence": 0.075, "reflectance_below_the_gap": 0.093, "electronic_polarisability_Å3_per_formula_unit": 14.9, "static_permittivity_tensor": [[11.8, 0, 0], [0, 14.4, 0], [0, 0, 9.38]], "electronic_permittivity_tensor": [[3.63, 0, 0], [0, 3.59, 0], [0, 0, 3.35]], "born_charges_e": [{"site": "Na1", "mean": 1.16, "tensor": [[1.19, 0, 0], [0, 0.98, -0.18], [0, -0.07, 1.31]]}, {"site": "Na2", "mean": 1.18, "tensor": [[1.05, 0, -0.14], [0, 1.22, 0], [-0.38, 0, 1.25]]}, {"site": "Te1", "mean": 5.15, "tensor": [[5.55, 0, 0], [0, 5.97, 1.19], [0, 2.32, 3.95]]}, {"site": "Te2", "mean": 5.63, "tensor": [[6.41, 0, 0.97], [0, 5.69, 0], [0.51, 0, 4.79]]}, {"site": "O1", "mean": -2.13, "tensor": [[-3.77, 0, 0], [0, -1.31, 0], [0, 0, -1.31]]}, {"site": "O2", "mean": -1.51, "tensor": [[-1.32, 0, 0], [0, -1.53, 0.09], [0, -0.08, -1.67]]}, {"site": "O3", "mean": -2.0, "tensor": [[-1.95, -0.82, -0.56], [-0.84, -2.37, -0.86], [-0.53, -0.87, -1.67]]}], "infrared_active_frequencies_cm-1": [106, 109, 118, 128, 132, 134, 149, 153, 154, 168, 181, 193, 199, 219, 226, 236, 261, 277, 291, 321, 336, 344, 401, 405, 415, 434, 451, 511, 666, 697, 708, 780, 800, 803], "permittivity_that_each_adds": [0.15, 0.01, 0.02, 0.0, 0.07, 0.57, 0.25, 0.01, 0.65, 0.13, 0.15, 0.09, 0.15, 1.75, 0.57, 0.08, 0.0, 1.12, 0.39, 0.04, 0.14, 0.46, 0.02, 0.0, 0.01, 0.01, 0.48, 0.11, 0.37, 0.28, 0.18, 0.0, 0.02, 0.04], "other_optical_frequencies_cm-1": [83, 114, 122, 134, 160, 201, 205, 250, 260, 265, 295, 320, 337, 342, 352, 398, 428, 434, 439, 456, 470, 624, 640, 683, 715, 741, 805, 821, 841], "highest_polar_longitudinal_frequency_cm-1": 838}, "ground_state": {"method": "r²SCAN", "program": "dft", "energy_above_hull_meV_per_atom": 0, "magnetic_order": "none"}, "notes_on_the_results": {"notes": ["Of the 8.31 that the ions add to the mean permittivity, 1.75 comes from the vibration at 219 cm⁻¹ (kinetic energy 53% O, 32% Te and 15% Na) and 1.12 from that at 277 cm⁻¹ (82% O and 16% Te). The lowest vibration that adds 0.1 or more is at 106 cm⁻¹ (92% Na), and adds 0.15. The polar vibrations' mean frequency, weighted by what each adds and taken over inverse squares, is 212 cm⁻¹.", "The lowest optical vibration's kinetic energy is 100% O, and the highest one's 100% O.", "The structure's symmetry forbids piezoelectricity."]}, "run_times": {"this_property": ["r²SCAN DFPT Γ-point phonons, permittivity and Born charges with their ground state (22 atoms, 72 k-points, further k-points of its own for the field's response): 95 s on 16 vCPUs (AMD EPYC)."]}}